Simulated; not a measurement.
{"formula": "Sr2MgNiSn6", "space_group": "P-3m1", "property": "Bader charges", "method": {"name": "r²SCAN, with Bader's analysis of the density", "program": "our DFT code", "known_error": "In our tests on over 100 crystals, our DFT code's and VASP's mean charges of an element differed by 0.01 e in the median, and by about 0.3 e at most, in perchlorates, where our DFT code's match a calculation with all the electrons."}, "notes": ["A Bader charge is not an oxidation state: in a salt it's usually smaller, and in an alloy it also counts how the atoms share the space.", "Our own script averages the atoms' charges, and gives any maximum of the density on a bond between two like atoms of a non-metal or metalloid to those atoms.", "Electrons between the atoms, as in an electride, count as an atom's unless the density has a maximum there.", "The values leave out spin–orbit coupling.", "The remaining notes are on the crystal's structure and ground state.", "r²SCAN puts grey tin, the reference for Sn, about 0.1 eV per atom too far below white tin, the metal (against the real difference in Mehl et al., arXiv:2010.07168). So a metal's formation energy can be about 0.1 eV too high for each Sn atom, as our fit to measured intermetallics also finds, with a wide scatter. That changes its energy above the hull only where elemental Sn is a competing phase."], "values": {"mean_charges_e": {"Sr": 1.37, "Mg": 1.51, "Ni": -0.44, "Sn": -0.64}, "mean_basin_volumes_Å3": {"Sr": 21.0, "Mg": 7.5, "Ni": 15.4, "Sn": 33.9}}, "structure": {"cell": {"a": 6.954, "c": 6.402}, "sites": [["Sr", "2d", "1/3", "2/3", 0.1845], ["Mg", "1a", 0, 0, 0], ["Ni", "1b", 0, 0, 0.5], ["Sn", "6i", 0.1891, 0.8109, 0.698]], "relaxed_in": "r²SCAN", "starting_structure": "a calculated one from the Alexandria database"}, "ground_state": {"method": "r²SCAN", "program": "our DFT code", "energy_above_hull_meV_per_atom": 129, "magnetic_order": "none"}, "run_times": {"this_property": ["Our DFT code, r²SCAN single point with Bader charges (10 atoms, 384 k-points): 45 s on 4 vCPUs (Intel Xeon)."]}}